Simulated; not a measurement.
{"formula": "Y2Ag3ScS6", "space_group": "C2/m", "property": "large polarons", "method": {"name": "r²SCAN, by Fröhlich's model and Feynman's solution of it, from the band masses, the Born charges and the vibrations at Γ", "program": "dft", "known_error": "In our tests on six simple semiconductors and halides, the electrons' coupling lay within 20% of the value that follows from measurements in five (listed by Devreese, arXiv:cond-mat/0004497) and was half of it in CuCl (whose measured phonon we took from memory), and holes, edges of d or f bands and compounds of Pb, Bi or Po weren't tested."}, "notes": ["The remaining notes are on the crystal's structure and ground state.", "r²SCAN puts Cu's and Ag's filled d levels too high, so such a compound's gap is typically 0.6 to 1.1 eV too narrow, and can close."], "caution": "Some of these results are doubtful; see the notes after them.", "structure": {"cell": {"a": 15.655, "b": 3.93, "c": 8.898, "beta": 104.52}, "sites": [["Ag", "2a", 0, 0, 0], ["Ag", "4i", 0.332, 0, 0.706], ["Y", "4i", 0.3379, 0, 0.1757], ["Sc", "2c", 0, 0, 0.5], ["S", "4i", 0.1584, 0, 0.0422], ["S", "4i", 0.1689, 0, 0.6191], ["S", "4i", 0.4871, 0, 0.6903]], "relaxed_in": "r²SCAN", "starting_structure": "a calculated one from the Alexandria database"}, "values": {"electron_frohlich_coupling": null, "electron_polaron_binding_meV": null, "electron_polaron_mass_m_e": null, "hole_frohlich_coupling": null, "hole_polaron_binding_meV": null, "hole_polaron_mass_m_e": null, "mean_longitudinal_polar_phonon_meV": null}, "ground_state": {"method": "r²SCAN", "program": "dft", "energy_above_hull_meV_per_atom": 38, "magnetic_order": "none"}, "notes_on_the_results": {"notes": ["A vibration at Γ is imaginary, at 34i cm⁻¹, so the crystal would distort. That vibration's kinetic energy is 62% Ag, 22% S and 14% Y. The model can't be solved with that vibration. ε∞, which doesn't depend on the vibrations, is 6.62.", "The remaining notes are on the crystal's structure and ground state.", "The crystal's relaxation moved far from the starting structure."]}, "run_times": {"this_property": ["r²SCAN DFPT Γ-point phonons, permittivity and Born charges with their ground state (12 atoms, 60 k-points, further k-points of its own for the field's response): 44 s on 16 vCPUs (AMD EPYC).", "r²SCAN DFPT Γ-point phonons with their ground state (12 atoms, 240 k-points): 49 s on 16 vCPUs (AMD EPYC).", "r²SCAN single point with band energies, 2 runs (12 atoms, 36 k-points): 7 s (bands at 189 k-points) and 18 s (bands at 105 k-points) on 16 vCPUs.", "r²SCAN single point with band energies, 3 runs (12 atoms, 36 k-points): from 11 s (bands at 20 k-points) to 14 s (bands at 29 k-points) on 4 vCPUs (Intel Xeon), summing to 39 s.", "Together these used 34 vCPU-minutes."]}}